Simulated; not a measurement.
{"property": "XPS core-level shifts at a defect", "host": "In₀.₅Ga₀.₅As, with In and Ga in alternate (001) planes (the real alloy is mostly random)", "formula": "InGaAs2", "space_group": "P-4m2", "defect": "Sn on a site of In", "symbol": "Sn_In(+1)", "charge": 1, "series": ["Core-level shifts of the host's atoms around a guest on a site of In in In₀.₅Ga₀.₅As, with In and Ga in alternate (001) planes (the real alloy is mostly random)"], "method": "Every value is calculated by DFT, and not measured, in the plane-wave PAW program VASP 6.6.1. The cell has 216 sites, on a lattice from r²SCAN in our DFT code, with one mean-value k-point, a cutoff of 410 eV, a finer grid for the density than usual and the PAW files As_GW, Ga_GW, In and Sn_d. The Ga that gets a hole has Ga_d_GW instead, whose d shell is in the valence, both with the hole and without, but not in the relaxation or the table of atoms. The In that gets a hole has In_d instead, whose d shell is in the valence, both with the hole and without, but not in the relaxation or the table of atoms. The start is the lowest state of this charge in an earlier search of many sites, shapes and spins, in r²SCAN and HSE06. Its relaxation is in the meta-GGA r²SCAN, as a closed shell. That state's bonds, charges and core levels are used to choose at most three atoms, within 5.5 Å of the defect. On that structure, r²SCAN, the screened hybrid HSE06 and the GGA PBEsol give each one's binding energy as the difference of two total energies (ΔSCF), without and with a whole core hole. Its electron leaves the cell, the valence electrons relax, and the atoms and the other core electrons are held. The hole has no spin, and there is no spin–orbit coupling. Such an energy holds a constant of the PAW file, so only its shift is given, from a reference in the same supercell. Our own code aligns each cell with the perfect one by its far atoms' core levels, and takes out the potential of a charged defect's images, as Kumagai and Oba's point charges (Phys. Rev. B 89, 195205) in the crystal's calculated static permittivity. Bader charges are from critic2, with the smooth valence density summed in the whole density's basins, so they can differ from all-electron ones. The warm-ups start from neutral atoms' density, which in a charged cell draws a harmless warning from VASP's mixer (BRMIX).", "definitions": "A positive shift is to a higher binding energy. It's that between two peaks of one sample, with one Fermi level, in the limit of few defects. A defect that moves the Fermi level also moves all the peaks together, which isn't counted. A charged defect's own potential is counted, with no screening by free carriers or by a nearby defect of the other sign. The initial-state part is from the Kohn–Sham core level in the ground state, and the screening part is the rest, which is negative where the electrons screen the hole better than at the reference. The final state is the one that an SCF with a closed shell reached, and there are no satellites, widths or intensities. Few atoms lie beside a dilute defect, so a shift doesn't show that its peak could be seen. A small v is a vacancy.", "lab_check": "This method missed its lab check, whose mark was a mean miss of 25%. On 36 shifts of a host's atom with one or two known bonds changed, r²SCAN's mean miss was 0.63 eV, or 56% of the measured shifts' mean size (59% in HSE06 and 52% in PBEsol). Of the 34 that were measured at 0.3 eV or more, it gave 33 the right sign and 1 almost no shift, but it gave the smaller shift of Si–H in silicon the wrong sign. All are lines of O, C, Si, Ge or As, so no metal's line was checked, and none was measured at a lone defect in a bulk crystal. They are of the same bond at a surface, at an interface or in a film, where its strain, screening and charge differ. Our shift was too large in 13 of the 14 where our defect was charged (mostly O–H), and too small in 15 of the 22 where it was neutral. On 6 shifts between two forms of a guest, mostly in heavily doped or implanted samples, r²SCAN's mean miss was 2.55 eV (89%), with every sign right. Most of that miss is from two shifts in SiO₂ between forms of opposite charge, which it made about 2.5 times too large.", "known_error": "In our tests in r²SCAN, a cell about twice as large moved 35 shifts at 16 charged defects by a mean 0.02 eV (1.5% of their mean size) and at most 0.08, and 12 shifts at 6 neutral ones by a mean 0.04 eV (6%) and at most 0.15, at a deep defect in silicon. A cutoff of 600 eV with harder PAW files for the light elements moved 20 shifts by a mean 0.01 eV (0.7%). Like atoms' core levels in the perfect cells differ by up to 0.04 eV, and mostly by under 0.01, so a shift of under 0.1 eV means little. Searching 61 defects again, with three times the random moves, found a lower state at 7 of their 183 stable charges (4%).", "notes": ["Sn's own line isn't given, as this defect is the reference for Sn's other forms in this crystal.", "With one k-point, atoms that should be alike beside a deep defect in silicon can differ in their places and shifts, and the most shifted of them is the one given. This host's narrow gap probably gives it the same error.", "This PAW file for As freezes the shallow 3d shell that holds the hole, which can put its shifts off, above all beside O or F. "], "lines": [{"line": "As 3d", "atom": "As3", "which": "the As whose bonds the defect changes most, or one of several such, which is on or near a site of its own, 2.6 Å from the nearest part of the defect", "neighbours_in_r²SCAN": "2 Ga at 2.52 Å, 1 Sn at 2.62 Å and 1 In at 2.65 Å", "Bader_charge_in_r²SCAN_e": -0.67, "against": "the line of As in the perfect crystal", "shift_eV": {"r²SCAN": 0.51, "HSE06": 0.52, "PBEsol": 0.46}, "agreement_between_methods": "The three methods agree on the sign. They span 0.06 eV, or 12% of their mean size.", "parts_in_r²SCAN_eV": {"initial_state": 0.55, "screening": -0.04}, "alignment_and_images_included_in_r²SCAN_eV": 0.17, "reference_sites_in_r²SCAN": [{"neighbours": "2 Ga at 2.48 Å and 2 In at 2.63 Å", "Bader_charge_e": -0.69}]}, {"line": "Ga 2p", "atom": "Ga15", "which": "of the Ga at and around the defect, the one with the largest initial-state shift, which is on or near a site of its own, 4.2 Å from the nearest part of the defect", "neighbours_in_r²SCAN": "4 As at 2.47 to 2.52 Å", "Bader_charge_in_r²SCAN_e": 0.68, "against": "the line of Ga in the perfect crystal", "shift_eV": {"r²SCAN": 0.25, "HSE06": 0.25, "PBEsol": 0.23}, "agreement_between_methods": "The three methods agree on the sign. They span 0.02 eV, or 8% of their mean size.", "parts_in_r²SCAN_eV": {"initial_state": 0.25, "screening": 0.0}, "alignment_and_images_included_in_r²SCAN_eV": 0.17, "reference_sites_in_r²SCAN": [{"neighbours": "4 As at 2.48 Å", "Bader_charge_e": 0.68}]}, {"line": "In 3d", "atom": "In7", "which": "of the In at and around the defect, the one with the largest initial-state shift, which is on or near a site of its own, 4.2 Å from the nearest part of the defect", "neighbours_in_r²SCAN": "4 As at 2.62 to 2.65 Å", "Bader_charge_in_r²SCAN_e": 0.71, "against": "the line of In in the perfect crystal", "shift_eV": {"r²SCAN": 0.24, "HSE06": 0.24, "PBEsol": 0.22}, "agreement_between_methods": "The three methods agree on the sign. They span 0.02 eV, or 9% of their mean size.", "parts_in_r²SCAN_eV": {"initial_state": 0.24, "screening": 0.0}, "alignment_and_images_included_in_r²SCAN_eV": 0.17, "reference_sites_in_r²SCAN": [{"neighbours": "4 As at 2.63 Å", "Bader_charge_e": 0.71}]}], "structure_in_r²SCAN": {"shape": "One Sn lies on a 4-fold site of In, with 4 As at 2.62 Å.", "largest_force_eV_per_Å": 0.01, "triplet_above_the_closed_shell_at_this_structure_and_k_point_eV": 1.17, "nearest_and_most_shifted_atoms": {"columns": "atom, x, y and z (Å from the defect's middle), Bader charge (e), and initial-state shift (eV; As 3d, Ga 2p and In 3d) from its own site in the perfect crystal, or for one of the defect's own atoms from its reference. The initial-state shifts of Ga and In are rough here, with the d shell frozen, which has moved them by up to 0.6 eV, or more than their size", "rows": ["Sn1 0.000 0.000 0.000 +0.81 –", "As2 0.000 -2.081 1.591 -0.67 +0.55", "As3 -2.079 -0.007 -1.595 -0.67 +0.55", "As4 2.079 -0.007 -1.595 -0.67 +0.55", "As5 0.000 2.080 1.595 -0.67 +0.55", "In6 4.176 -0.001 0.030 +0.71 +0.24", "In7 -4.176 -0.001 0.029 +0.71 +0.24", "In8 0.000 4.176 -0.030 +0.71 +0.24", "In9 0.000 -4.178 -0.033 +0.71 +0.24", "Ga10 2.062 2.103 -2.969 +0.68 +0.26", "Ga11 2.109 2.058 2.968 +0.68 +0.26", "Ga12 -2.109 2.058 2.968 +0.68 +0.26", "Ga13 -2.062 2.103 -2.969 +0.68 +0.26", "Ga14 2.109 -2.068 2.966 +0.68 +0.26", "Ga15 -2.109 -2.068 2.967 +0.68 +0.26", "Ga16 -2.062 -2.116 -2.970 +0.68 +0.26"]}, "primitive_cell_Å": ["4.1530 0.0000 0.0000", "0.0000 4.1530 0.0000", "0.0000 0.0000 5.9224"], "supercell_matrix": [[3, -3, 0], [3, 3, 0], [0, 0, 3]], "nearest_image_Å": 17.6}, "run_times": ["r²SCAN relaxation in VASP, with core levels and a triplet's single point (216 atoms): 1,628 s on 16 vCPUs (AMD EPYC).", "r²SCAN relaxation of the perfect cell in VASP, with core levels (216 atoms): 1,506 s on 16 vCPUs (AMD EPYC).", "r²SCAN single point in VASP, and its Bader charges in critic2, 2 runs (216 atoms): 728 to 931 s each on 16 vCPUs (AMD EPYC, Intel Xeon).", "r²SCAN single points without a core hole and with each, in VASP, from a semilocal warm-up, 6 runs (216 atoms): 770 to 2,804 s each on 16 vCPUs (AMD EPYC, Intel Xeon).", "HSE06 single point without a core hole, in VASP, from a semilocal warm-up, 6 runs (216 atoms): 2,165 to 3,559 s each on 16 vCPUs (AMD EPYC).", "HSE06 single point with a core hole, in VASP, from a semilocal warm-up, 6 runs (216 atoms): 2,270 to 3,336 s each on 16 vCPUs (AMD EPYC, Intel Xeon).", "PBEsol single points without a core hole and with each, in VASP, from a semilocal warm-up, 6 runs (216 atoms): 487 to 1,661 s each on 16 vCPUs (AMD EPYC).", "PBEsol single point without a core hole, in VASP, from a semilocal warm-up (216 atoms): 262 s on 16 vCPUs (AMD EPYC)."]}